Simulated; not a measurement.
{"formula": "Cs2PdCl6", "space_group": "Fm-3m", "property": "band gap", "method": {"name": "HSE06, without phonons or spin–orbit coupling, but for the values that name the coupling", "program": "dft", "known_error": "We have no test on such crystals, and in our tests on nine compounds of Pd, Pt or Ir without moments, none an oxide, fluoride or chloride, HSE06 missed the measured gap by 0.3 eV on average, either way."}, "structure": {"cell": {"a": 10.115}, "sites": [["Cs", "8c", 0.25, 0.25, 0.25], ["Pd", "4a", 0, 0, 0], ["Cl", "24e", 0.2309, 0, 0]], "relaxed_in": "r²SCAN+rVV10", "starting_structure": "a calculated one from the Materials Project"}, "values": {"band_gap_eV": 2.48, "gap_type": "indirect, but nearly direct", "valence_top_at": "Γ", "conduction_bottom_at": "X", "least_direct_gap_eV": 2.5, "least_direct_gap_at": "X", "band_gap_with_spin_orbit_eV": 2.46}, "ground_state": {"method": "r²SCAN+rVV10", "program": "dft", "energy_above_hull_meV_per_atom": 0, "band_gap_eV": 1.51, "magnetic_order": "none"}, "notes_on_the_results": {"notes": ["The gap with spin–orbit coupling is HSE06's, less the 0.02 eV that the coupling takes from the gap in r²SCAN on this structure."]}, "run_times": {"this_property": ["HSE06 single point (9 atoms, 4×4×4 k-mesh): 14 s on 16 vCPUs (AMD EPYC).", "r²SCAN single point, 2 runs (9 atoms): 5 s (4×4×4 k-mesh) and 9 s (6×6×6 k-mesh) on 4 vCPUs (AMD EPYC).", "r²SCAN single point with band energies, 2 runs (9 atoms, 4×4×4 k-mesh): 6 s (bands at 5 k-points) and 7 s (bands at 20 k-points) on 4 vCPUs (AMD EPYC).", "r²SCAN+SOC single point with band energies (9 atoms, 4×4×4 k-mesh, with a search for the band edges over many further k-points): 5 s on 16 vCPUs (AMD EPYC).", "Together these used 6.9 vCPU-minutes.", "Of these, the runs added for a study of the band edges with spin–orbit coupling (methods run: r²SCAN, r²SCAN+SOC) used 3.1 vCPU-minutes.", "A calculation may also rest on runs that weren't added for it."]}}